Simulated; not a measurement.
{"formula": "HfVAl6", "space_group": "P4/mmm", "property": "relaxed structure and formation energy", "method": {"name": "r²SCAN", "program": "dft", "known_error": "On magnetic metals in our tests, it missed measured formation enthalpies by 0.08 eV per atom and volumes by 2% on average. Its competing phases and elements may have used any of our builds. Put on one zero, their energies agreed within 0.13 meV per atom in nine of ten, but about one magnetic run in fifty ended in another state."}, "notes": ["A learned potential took the relaxation's first steps, and DFT finished it. No distortion of lower symmetry was looked for, except any that an order of spins or orbitals brings, so the crystal may be unstable against one.", "The values with spin–orbit coupling rest on a further run, with no atom moved and the spins started along c. All the others leave it out.", "The hull is built from a list of measured and predicted phases of these elements, in the same method. Most of those were relaxed by a learned potential and then loosely by DFT, which in a few left the potential's cell as it was.", "In our tests the cohesive energies of 22 transition metals missed by 0.4 eV per atom on average, and a compound carries its elements' errors in proportion.", "The states at the Fermi level are averaged over about 0.1 eV.", "A label such as Al1 counts that element's sites, in the structure's order.", "The formation energy is relative to hcp Hf, bcc V and fcc Al.", "Our list of phases has no other structure of this formula, so none was compared."], "caution": "Some of these results are doubtful; see the notes after them.", "structure": {"cell": {"a": 3.835, "c": 8.558}, "sites": [["Hf", "1a", 0, 0, 0], ["V", "1d", 0.5, 0.5, 0.5], ["Al", "1b", 0, 0, 0.5], ["Al", "1c", 0.5, 0.5, 0], ["Al", "4i", 0, 0.5, 0.261]], "relaxed_in": "r²SCAN", "before_relaxation": {"source": "a guess, made by putting other elements into a structure that a learned potential had relaxed, and scaling its cell", "space_group": "P4/mmm", "cell": {"a": 3.861, "c": 8.629}, "sites": [["Hf", "1a", 0, 0, 0], ["V", "1d", 0.5, 0.5, 0.5], ["Al", "1b", 0, 0, 0.5], ["Al", "1c", 0.5, 0.5, 0], ["Al", "4i", 0, 0.5, 0.2552]]}}, "values": {"formation_energy_eV_per_atom": -0.365, "energy_above_hull_meV_per_atom": 23, "cohesive_energy_eV_per_atom": 4.44, "band_gap_eV": 0.0, "states_at_fermi_level_per_eV_per_atom": 0.26, "unenhanced_sommerfeld_coefficient_mJ_per_K2_per_mol_of_atoms": 0.61, "density_g_per_cm3": 5.16, "volume_Å3_per_atom": 15.74, "magnetic_order": "ferromagnetic", "kind_of_order_is_decided_in_this_method": false, "net_moment_μB_per_formula_unit": 0.1, "formation_energy_with_spin_orbit_eV_per_atom": -0.365, "band_gap_with_spin_orbit_eV": 0.0, "states_at_fermi_level_with_spin_orbit_per_eV_per_atom": 0.26, "dimensions_of_bonding": 3, "is_polar": false, "nearest_neighbours_Å": {"Al–Al": 2.71, "Hf–Al": 2.71, "V–Al": 2.71}, "neighbours": {"Hf": "12 Al (4 at 2.71 and 8 at 2.94 Å) [cuboctahedron]", "V": "12 Al (4 at 2.71 and 8 at 2.80 Å) [cuboctahedron]", "Al1": "4 V at 2.71 Å and 8 Al at 2.80 Å [cuboctahedron]", "Al2": "4 Hf at 2.71 Å and 8 Al at 2.94 Å [cuboctahedron]", "Al3": "8 Al (4 at 2.71, 2 at 2.80 and 2 at 2.94 Å), 2 V at 2.80 Å and 2 Hf at 2.94 Å [cuboctahedron]"}, "shortest_distances_of_other_pairs_Å": {"Hf–Hf": 3.84, "V–V": 3.84}, "lowest_mixture_of_other_formulas": [{"formula": "HfAl3", "space_group": "I4/mmm", "share_of_atoms": 0.5, "formation_energy_eV_per_atom": -0.439, "structure_is_from": "the Materials Project"}, {"formula": "VAl3", "space_group": "I4/mmm", "share_of_atoms": 0.5, "formation_energy_eV_per_atom": -0.336, "structure_is_from": "the Materials Project"}], "energy_above_that_mixture_meV_per_atom": 23}, "notes_on_the_results": {"notes": ["Another state ties with parallel spins, which are shown by convention.", "The magnetic order is undecided, since the lowest states are too close to rank with confidence. DFT often gives a metal weak moments that the real one lacks, so this one's may not be real."]}, "run_times": {"relaxation_and_ground_state": ["The learned potential PET-OMat, first guess at the structure, which DFT may not use (8 atoms): 7 s on 4 vCPUs (AMD EPYC).", "r²SCAN single point, 9 runs: from 5 s (8 atoms, 256 k-points, light settings) to 31 s (16 atoms, 128 k-points, spin-polarised, light settings) on 4 vCPUs (AMD EPYC), summing to 2.4 min.", "r²SCAN single point, 3 runs (16 atoms, spin-polarised): from 15 s (128 k-points, light settings) to 26 s (324 k-points) on 16 vCPUs (AMD EPYC), summing to 57 s.", "r²SCAN relaxation, 2 runs (8 atoms, 294 k-points, spin-polarised, 5 steps): 9 to 10 s each on 16 vCPUs (AMD EPYC).", "r²SCAN single point with band energies (8 atoms, 648 k-points, bands at 178 k-points, spin-polarised): 10 s on 16 vCPUs (AMD EPYC).", "r²SCAN single point with density of states, 2 runs (8 atoms, 144 k-points, 1,152-point k-mesh for the density of states, spin-polarised): 10 s each on 16 vCPUs (AMD EPYC).", "r²SCAN+SOC single point with density of states (8 atoms, 144 k-points, 1,152-point k-mesh for the density of states): 18 s on 16 vCPUs (AMD EPYC).", "Together these used 43 vCPU-minutes."]}}